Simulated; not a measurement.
{"conductor": "AuAl2 (fluorite)", "space_group": "Fm-3m (225)", "shape": "a free-standing (100) film with both faces ending in Al", "atoms_in_the_bare_cut's_repeat": "Al8Au3", "nominal_thickness_nm_at_r²SCAN's_lattice": 1.1, "series": ["The (100) films of AuAl2 (fluorite) with both faces ending in Al", "Conductors' bare films of about 1.15 nm in thickness"], "about": "The ballistic conductance counts the channels that are open along the current, with the atoms at rest. It's the most that this perfect periodic structure could pass, with ideal contacts, and isn't a resistivity: a real line conducts far less once it's longer than a mean free path, and roughness can scatter its surface's states most.", "method": "Plane-wave PAW DFT in VASP, in r²SCAN, PBEsol, RPBE and PBEsol+SOC, at 450 eV, with the datasets Al and Au, about 15 Å of vacuum and no dipole correction. The structure is r²SCAN's, and in PBEsol and RPBE it's scaled evenly to that method's own bulk volume, without being relaxed again. PBEsol+SOC adds spin–orbit coupling to PBEsol's converged potential, without further self-consistency. The self-consistent run, which gives the work function, has a Gaussian smearing of 0.06 eV, and k-points that span 60 Å or more. In its fixed potential we took the bands and their slopes at 506 k-points in r²SCAN, on a mesh that is 3 times as fine near the Fermi level. Our own script then continued each level linearly across its cell of that mesh, found the chemical potential at 300 K, and averaged the number of open channels over the electrons' energies. The bulk's values are calculated likewise, along the same direction. The nominal thickness is that of a layer that holds the conductor's atoms at the bulk's mean volume for an atom. The excess energy is at 0 K, over as much of the bulk crystal as its atoms make, with the rest as Al metal. That is a lower bound, as the conductor may form a richer compound before it can stand beside that element. 1 fΩ m² is 10⁻¹⁵ Ω m², and one quantum is 77.5 µS.", "structure_found_by": "It's a flat cut through the crystal. It keeps r²SCAN's bulk lattice along its plane, in the shortest repeat. PBEsol relaxed all its atoms, both as cut and from a shaken start with no symmetry. The shaken one ended no lower, to within 5 meV, so r²SCAN then relaxed the other. Longer repeats and other packings weren't searched, so it needn't be the lowest form, and a real film might reconstruct or break up. r²SCAN's relaxation has 0.1 eV of smearing, and k-points that span 40 Å or more. With those it also tried a start with parallel moments and one with mixed signs. No moment of 0.1 μB stayed that lowers the cell by 3 meV, so the final runs start with no spin.", "tests": "Our sums gave free electrons' exact conductance within 1% in one, two and three dimensions, but they can miscount at a node or a small gap, usually upwards, unless the mesh there is very fine. Several metals' bulk conductances are within about 1% of those that a second code, our DFT code, gave by another method, and CoSi's and CuAl2's within 3%. A finer mesh moved most tested bulks' by at most about 1%. In seven films, of Cu, Ru, Mo, NiAl, MoP, CoSi and NbAs, a cutoff of 600 eV, 5 Å more vacuum, denser k-points or a finer mesh for the bands moved r²SCAN's conductance by at most 1.1%, its excess energy by 0.4% and its work function by 0.03 eV (0.7%). ", "lab_check": "The conductance hasn't been checked against measurements. The work functions missed our check, on 24 clean faces of ten elements, in films of 1.5 nm or more, against Derry, Kern and Worth's recommended values (as arXiv:1902.07811 quotes them). On average r²SCAN's were 0.28 eV (5.9%) off, PBEsol's 0.20 eV (4.2%) and RPBE's 0.41 eV (8.7%), mostly too low, where our mark was 5%. Their changes between faces were 38 to 43% off, against a mark of 35%, though about 89% had the right sign.", "results": {"r²SCAN": {"ballistic_conductance_along": {"[011]": {"in_quanta_of_2e2_over_h_per_nm_of_width": 9.85, "per_area_of_the_cross_section_per_fOhm_m2": 0.693, "the_bulk's_per_fOhm_m2": 0.712, "over_the_bulk's": 0.973, "quanta_with_the_chemical_potential_shifted_by_eV": {"-0.2": 9.7, "-0.1": 9.88, "+0.1": 9.63, "+0.2": 9.39}, "conductivity_over_the_bulk's_if_all_states_had_one_lifetime": 0.854}, "[001]": {"in_quanta_of_2e2_over_h_per_nm_of_width": 10.8, "per_area_of_the_cross_section_per_fOhm_m2": 0.761, "the_bulk's_per_fOhm_m2": 0.734, "over_the_bulk's": 1.04, "quanta_with_the_chemical_potential_shifted_by_eV": {"-0.2": 10.6, "-0.1": 10.8, "+0.1": 10.5, "+0.2": 10.3}, "conductivity_over_the_bulk's_if_all_states_had_one_lifetime": 0.854}}, "density_of_states_at_the_chemical_potential_per_eV_and_atom_of_the_conductor": 0.348, "the_bulk's_density_of_states": 0.292, "work_function_eV": 4.38, "excess_energy_eV_per_atom": 0.335, "excess_energy_per_nominal_surface_J_m2": 1.64}, "PBEsol": {"lengths_scaled_by": 0.9993, "ballistic_conductance_along": {"[011]": {"in_quanta_of_2e2_over_h_per_nm_of_width": 10.4, "per_area_of_the_cross_section_per_fOhm_m2": 0.731, "the_bulk's_per_fOhm_m2": 0.717, "over_the_bulk's": 1.02, "quanta_with_the_chemical_potential_shifted_by_eV": {"-0.2": 10.7, "-0.1": 10.5, "+0.1": 10.3, "+0.2": 9.93}, "conductivity_over_the_bulk's_if_all_states_had_one_lifetime": 0.878}, "[001]": {"in_quanta_of_2e2_over_h_per_nm_of_width": 11.2, "per_area_of_the_cross_section_per_fOhm_m2": 0.791, "the_bulk's_per_fOhm_m2": 0.742, "over_the_bulk's": 1.07, "quanta_with_the_chemical_potential_shifted_by_eV": {"-0.2": 11.4, "-0.1": 11.2, "+0.1": 11.2, "+0.2": 10.8}, "conductivity_over_the_bulk's_if_all_states_had_one_lifetime": 0.878}}, "density_of_states_at_the_chemical_potential_per_eV_and_atom_of_the_conductor": 0.376, "the_bulk's_density_of_states": 0.302, "work_function_eV": 4.39, "excess_energy_eV_per_atom": 0.33, "excess_energy_per_nominal_surface_J_m2": 1.62}, "RPBE": {"lengths_scaled_by": 1.015, "ballistic_conductance_along": {"[011]": {"in_quanta_of_2e2_over_h_per_nm_of_width": 10.7, "per_area_of_the_cross_section_per_fOhm_m2": 0.743, "the_bulk's_per_fOhm_m2": 0.698, "over_the_bulk's": 1.06, "quanta_with_the_chemical_potential_shifted_by_eV": {"-0.2": 11.5, "-0.1": 11.1, "+0.1": 10.5, "+0.2": 10.3}, "conductivity_over_the_bulk's_if_all_states_had_one_lifetime": 0.909}, "[001]": {"in_quanta_of_2e2_over_h_per_nm_of_width": 11.4, "per_area_of_the_cross_section_per_fOhm_m2": 0.794, "the_bulk's_per_fOhm_m2": 0.727, "over_the_bulk's": 1.09, "quanta_with_the_chemical_potential_shifted_by_eV": {"-0.2": 12.2, "-0.1": 11.7, "+0.1": 11.4, "+0.2": 11.2}, "conductivity_over_the_bulk's_if_all_states_had_one_lifetime": 0.909}}, "density_of_states_at_the_chemical_potential_per_eV_and_atom_of_the_conductor": 0.396, "the_bulk's_density_of_states": 0.309, "work_function_eV": 4.29, "excess_energy_eV_per_atom": 0.289, "excess_energy_per_nominal_surface_J_m2": 1.37}, "PBEsol+SOC": {"lengths_scaled_by": 0.9993, "ballistic_conductance_along": {"[011]": {"in_quanta_of_2e2_over_h_per_nm_of_width": 9.5, "per_area_of_the_cross_section_per_fOhm_m2": 0.669, "the_bulk's_per_fOhm_m2": 0.666, "over_the_bulk's": 1.0, "quanta_with_the_chemical_potential_shifted_by_eV": {"-0.2": 8.81, "-0.1": 9.47, "+0.1": 9.34, "+0.2": 8.94}, "conductivity_over_the_bulk's_if_all_states_had_one_lifetime": 0.809}, "[001]": {"in_quanta_of_2e2_over_h_per_nm_of_width": 10.4, "per_area_of_the_cross_section_per_fOhm_m2": 0.732, "the_bulk's_per_fOhm_m2": 0.661, "over_the_bulk's": 1.11, "quanta_with_the_chemical_potential_shifted_by_eV": {"-0.2": 9.57, "-0.1": 10.3, "+0.1": 10.2, "+0.2": 9.85}, "conductivity_over_the_bulk's_if_all_states_had_one_lifetime": 0.809}}, "density_of_states_at_the_chemical_potential_per_eV_and_atom_of_the_conductor": 0.392, "the_bulk's_density_of_states": 0.302}}, "agreement_on_the_conductance_per_area": {"[011]": {"range_across_methods_as_percent_of_their_mean": 10, "it_is": "within 3% of the bulk's in at least one method"}, "[001]": {"range_across_methods_as_percent_of_their_mean": 8, "it_is": "above the bulk's in every method"}}, "inside_the_film": {"about": "In r²SCAN. The shares of the conductance along [011] weigh each state by its projections on the atoms' spheres, which favour d orbitals.", "layers": 7, "spacings_of_the_top_layers_in_the_bulk_and_here_A": [[1.501, 1.472], [1.501, 1.489], [1.501, 1.53]], "percent_of_the_conductance_by_layer_from_the_top": [["Al2", 17.2], ["Au", 16.0], ["Al2", 9.3], ["Au", 15.0], ["Al2", 9.3], ["Au", 16.0], ["Al2", 17.2]]}, "structure_in_r²SCAN": {"repeat_A": [[4.2457, 0.0, 0.0], [0.0, 4.2457, 0.0]], "currents'_directions": {"[011]": [1.0, 0.0, 0.0], "[001]": [0.707, 0.707, 0.0]}, "atoms_A": [["Al", 2.123, 0.0, 7.509], ["Al", 4.246, 2.123, 7.509], ["Au", 4.246, 0.0, 8.982], ["Al", 4.246, 2.123, 10.47], ["Al", 2.123, 0.0, 10.47], ["Au", 2.123, 2.123, 12.0], ["Al", 2.123, 0.0, 13.53], ["Al", 4.246, 2.123, 13.53], ["Au", 4.246, 0.0, 15.018], ["Al", 4.246, 2.123, 16.491], ["Al", 2.123, 0.0, 16.491]]}, "run_times": ["r²SCAN relaxation of a bulk crystal, in VASP, 4 runs (1 to 3 atoms): 12 to 55 s each on 16 vCPUs (AMD EPYC, Intel Xeon).", "r²SCAN bands of a bulk crystal, in VASP (3 atoms): 250 s on 32 vCPUs (AMD EPYC).", "PBEsol relaxation of a bulk crystal, in VASP, 4 runs (1 to 3 atoms): 6 to 22 s each on 16 vCPUs (AMD EPYC, Intel Xeon).", "PBEsol bands of a bulk crystal, in VASP (3 atoms): 193 s on 32 vCPUs (AMD EPYC).", "RPBE relaxation of a bulk crystal, in VASP, 4 runs (1 to 3 atoms): 6 to 20 s each on 16 vCPUs (AMD EPYC, Intel Xeon).", "RPBE bands of a bulk crystal, in VASP (3 atoms): 157 s on 32 vCPUs (AMD EPYC).", "PBEsol bands with spin–orbit coupling of a bulk crystal, in VASP (3 atoms): 761 s on 32 vCPUs (Intel Xeon).", "PBEsol relaxation of a film, in VASP, 2 runs (11 atoms): 38 to 229 s each on 16 vCPUs (AMD EPYC, Intel Xeon).", "r²SCAN relaxation of a film, in VASP (11 atoms): 336 s on 16 vCPUs (AMD EPYC).", "r²SCAN single point of a film, in VASP, 2 runs (11 atoms): 302 to 630 s each on 16 vCPUs (AMD EPYC, Intel Xeon).", "r²SCAN bands of a film, in VASP (11 atoms): 2,570 s on 16 vCPUs (AMD EPYC).", "r²SCAN single point of a bulk crystal, in VASP, 2 runs (1 to 3 atoms): 20 to 73 s each on 16 vCPUs (AMD EPYC, Intel Xeon).", "PBEsol bands of a film, in VASP (11 atoms): 1,114 s on 16 vCPUs (Intel Xeon).", "PBEsol single point of a bulk crystal, in VASP, 2 runs (1 to 3 atoms): 5 to 31 s each on 16 vCPUs (AMD EPYC).", "RPBE bands of a film, in VASP (11 atoms): 836 s on 16 vCPUs (Intel Xeon).", "RPBE single point of a bulk crystal, in VASP, 2 runs (1 to 3 atoms): 37 to 40 s each on 16 vCPUs (AMD EPYC, Intel Xeon).", "PBEsol bands with spin–orbit coupling of a film, in VASP (11 atoms): 4,782 s on 16 vCPUs (AMD EPYC)."]}